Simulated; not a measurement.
{"formula": "Ba2Se3S", "space_group": "P1", "property": "Bader charges", "method": {"name": "r²SCAN+rVV10, with Bader's analysis of the density", "program": "our DFT code", "known_error": "In our tests on over 100 crystals, our DFT code's and VASP's mean charges of an element differed by 0.01 e in the median, and by about 0.3 e at most, in perchlorates, where our DFT code's match a calculation with all the electrons."}, "notes": ["Sites are numbered by element in the order of the structure's list, and are given only where an element's atoms differ by 0.05 e or more.", "A Bader charge is not an oxidation state: in a salt it's usually smaller, and in an alloy it also counts how the atoms share the space.", "Our own script averages the atoms' charges, and gives any maximum of the density on a bond between two like atoms of a non-metal or metalloid to those atoms.", "The remaining notes are on the crystal's structure and ground state.", "The gap in r²SCAN+rVV10 is typically 20 to 30% too narrow, by our tests."], "structure": {"cell": {"a": 4.877, "b": 5.402, "c": 8.501, "alpha": 85.95, "beta": 73.9, "gamma": 63.67}, "sites": [["Ba", "1a", 0, 0, 0], ["Ba", "1a", 0.2397, 0.4988, 0.4918], ["Se", "1a", 0.6194, 0.0321, 0.7171], ["Se", "1a", 0.6194, 0.4638, 0.7746], ["Se", "1a", 0.839, 0.5493, 0.2227], ["S", "1a", 0.3908, 0.9561, 0.2679]], "relaxed_in": "r²SCAN+rVV10", "starting_structure": "a calculated one from the Open Quantum Materials Database"}, "values": {"mean_charges_e": {"Ba": 1.47, "Se": -0.69, "S": -0.86}, "charges_of_unlike_sites_e": {"Se1": -0.73, "Se2": -0.73, "Se3": -0.62}, "mean_basin_volumes_Å3": {"Ba": 27.6, "Se": 35.0, "S": 32.3}}, "ground_state": {"method": "r²SCAN+rVV10", "program": "our DFT code", "energy_above_hull_meV_per_atom": 24, "magnetic_order": "none"}, "run_times": {"this_property": ["Our DFT code, r²SCAN+rVV10 single point with Bader charges (6 atoms, 224 k-points): 15 s on 16 vCPUs (AMD EPYC)."]}}